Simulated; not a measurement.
{"series": "β-Hydride elimination from NMe2 in Zn(NMe2)Z, in the gas", "what_changes": "the ligand Z, which stays", "about": "These values are gathered from the members' own records, and the series may have further members that aren't given here. A pair of members is compared in the methods that have both. The methods disagree on it if two put it in opposite orders, each by more than any stated margin, and it's otherwise too close to tell if one is within that margin. Signs are counted likewise. A percentage is null where the mean size is within the margin. Agreement between methods doesn't show that they're right.", "quantities": [{"quantity": "the reaction's enthalpy at 298 K, in kJ/mol", "methods_and_checks": ["Single points, in Gaussian bases, on PBE0-D3(BJ) structures, with shared vibrational and spin–orbit terms. CCSD(T) is in a triple-zeta basis, with MP2's correction to quadruple zeta. A member may never have been made. The check that follows covers only the members that are marked as within it. On 16 measured enthalpies of reductive elimination (of H2, CH4, SiH4 or a halogen, mostly from groups 13 and 14), ωB97M-V is off by a mean of 11 kJ/mol (3.7%), and passes the marks that were set beforehand."], "members": [{"member": "ZnH(NMe2) (Z = H)", "ωB97M-V": 102.5, "PBE0-D3(BJ)": 115.6, "r²SCAN-D4": 112.3, "ωB97M(2)": 109.9, "CCSD(T)": 112.5}, {"member": "ZnMe(NMe2) (Z = Me)", "ωB97M-V": 99.0, "PBE0-D3(BJ)": 112.0, "r²SCAN-D4": 107.4, "ωB97M(2)": 106.0, "CCSD(T)": 107.7}, {"member": "ZnCl(NMe2) (Z = Cl)", "ωB97M-V": 83.4, "PBE0-D3(BJ)": 96.7, "r²SCAN-D4": 90.0, "ωB97M(2)": 91.0, "CCSD(T)": 94.5}, {"member": "Zn(NMe2)2 (Z = NMe2, dimethylamido)", "ωB97M-V": 89.7, "PBE0-D3(BJ)": 102.3, "r²SCAN-D4": 96.1, "ωB97M(2)": 95.9, "CCSD(T)": 99.0}], "agreement": {"margin": 4.0, "all methods": {"on_each_member's_sign": {"agree": 4, "disagree": 0}, "on_each_pair's_order": {"agree": 5, "disagree": 0, "too_close_to_tell": 1}}, "PBE0-D3(BJ) against ωB97M-V": {"on_each_member's_sign": {"agree": 4, "disagree": 0}, "on_each_pair's_order": {"agree": 5, "disagree": 0, "too_close_to_tell": 1}, "mean_difference": 13.0, "mean_absolute_difference_as_percent_of_the_mean_size": 13.9, "mean_absolute_difference_in_changes_between_members_as_percent_of_their_mean_size": 3.3}, "r²SCAN-D4 against ωB97M-V": {"on_each_member's_sign": {"agree": 4, "disagree": 0}, "on_each_pair's_order": {"agree": 5, "disagree": 0, "too_close_to_tell": 1}, "mean_difference": 7.8, "mean_absolute_difference_as_percent_of_the_mean_size": 8.3, "mean_absolute_difference_in_changes_between_members_as_percent_of_their_mean_size": 18.0}, "ωB97M(2) against ωB97M-V": {"on_each_member's_sign": {"agree": 4, "disagree": 0}, "on_each_pair's_order": {"agree": 5, "disagree": 0, "too_close_to_tell": 1}, "mean_difference": 7.05, "mean_absolute_difference_as_percent_of_the_mean_size": 7.5, "mean_absolute_difference_in_changes_between_members_as_percent_of_their_mean_size": 6.9}, "CCSD(T) against ωB97M-V": {"on_each_member's_sign": {"agree": 4, "disagree": 0}, "on_each_pair's_order": {"agree": 5, "disagree": 0, "too_close_to_tell": 1}, "mean_difference": 9.77, "mean_absolute_difference_as_percent_of_the_mean_size": 10.4, "mean_absolute_difference_in_changes_between_members_as_percent_of_their_mean_size": 11.9}}}, {"quantity": "the saddle point's enthalpy over the separate reactants at 298 K, in kJ/mol", "methods_and_checks": ["Single points, in Gaussian bases, on PBE0-D3(BJ) structures, with shared vibrational and spin–orbit terms. CCSD(T) is in a triple-zeta basis, with MP2's correction to quadruple zeta. A member may never have been made. The check that follows covers only the members that are marked as within it. A check on 9 measured activation energies (of β-hydride elimination from alkyls of B, Al and Ga, and of the decay of SiH4, Si2H6 and GeH4) missed its marks, as only 5 gave a saddle in PBE0. With ωB97M-V added for such saddles, 9 of the same cases give one, and ωB97M-V is off by a mean of 10 kJ/mol (6.3%), and most on Si2H6, whose saddle lies under its products. Its changes between like molecules are 83% off, and too few are clear for a verdict."], "members": [{"member": "ZnH(NMe2) (Z = H)", "ωB97M-V": 173.3, "PBE0-D3(BJ)": 169.9, "r²SCAN-D4": 157.5, "ωB97M(2)": 176.3, "CCSD(T)": 168.6}, {"member": "ZnMe(NMe2) (Z = Me)", "ωB97M-V": 176.7, "PBE0-D3(BJ)": 172.9, "r²SCAN-D4": 160.7, "ωB97M(2)": 179.5, "CCSD(T)": 172.9}, {"member": "ZnCl(NMe2) (Z = Cl)", "ωB97M-V": 181.7, "PBE0-D3(BJ)": 178.4, "r²SCAN-D4": 168.0, "ωB97M(2)": 184.7, "CCSD(T)": 176.4}, {"member": "Zn(NMe2)2 (Z = NMe2, dimethylamido)", "ωB97M-V": 177.0, "PBE0-D3(BJ)": 173.6, "r²SCAN-D4": 162.0, "ωB97M(2)": 179.6, "CCSD(T)": 173.6}], "agreement": {"margin": 4.0, "all methods": {"on_each_member's_sign": {"agree": 4, "disagree": 0}, "on_each_pair's_order": {"agree": 1, "disagree": 0, "too_close_to_tell": 5}}, "PBE0-D3(BJ) against ωB97M-V": {"on_each_member's_sign": {"agree": 4, "disagree": 0}, "on_each_pair's_order": {"agree": 3, "disagree": 0, "too_close_to_tell": 3}, "mean_difference": -3.47, "mean_absolute_difference_as_percent_of_the_mean_size": 2.0, "mean_absolute_difference_in_changes_between_members_as_percent_of_their_mean_size": 5.9}, "r²SCAN-D4 against ωB97M-V": {"on_each_member's_sign": {"agree": 4, "disagree": 0}, "on_each_pair's_order": {"agree": 3, "disagree": 0, "too_close_to_tell": 3}, "mean_difference": -15.1, "mean_absolute_difference_as_percent_of_the_mean_size": 8.5, "mean_absolute_difference_in_changes_between_members_as_percent_of_their_mean_size": 30.2}, "ωB97M(2) against ωB97M-V": {"on_each_member's_sign": {"agree": 4, "disagree": 0}, "on_each_pair's_order": {"agree": 3, "disagree": 0, "too_close_to_tell": 3}, "mean_difference": 2.85, "mean_absolute_difference_as_percent_of_the_mean_size": 1.6, "mean_absolute_difference_in_changes_between_members_as_percent_of_their_mean_size": 5.5}, "CCSD(T) against ωB97M-V": {"on_each_member's_sign": {"agree": 4, "disagree": 0}, "on_each_pair's_order": {"agree": 1, "disagree": 0, "too_close_to_tell": 5}, "mean_difference": -4.3, "mean_absolute_difference_as_percent_of_the_mean_size": 2.4, "mean_absolute_difference_in_changes_between_members_as_percent_of_their_mean_size": 25.9}}}]}